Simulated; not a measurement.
{"formula": "BaAg2O2", "space_group": "I4_1/amd", "property": "point defect", "of": {"defect": "K on Ba's site"}, "method": {"name": "HSE06 supercell at one k-point, with the atoms held where r²SCAN left them after a search in PBEsol, and corrected for its size", "program": "VASP 6.6.1, with our DFT code for the band gap and the permittivities, and pydefect 0.10.1 for the correction"}, "notes": ["Charges from +1 to −1 were calculated, in a supercell of 50 atoms whose images lie 10.7 Å apart. There, at one mean-value k-point, away from Γ, VASP relaxed eight defect structures with PBEsol, and then, with r²SCAN, the best at each charge that the defect held. A relaxation stops, often at its first step in the second functional, once it is predicted to gain under 4 meV more in the first or 8 meV in the second, and that gain is counted. One that runs out of steps may have up to 50 meV left. The size correction (after Kumagai and Oba) uses a static permittivity of 10.4 to 19.9 by axis.", "Only the nearest neighbours are listed, so longer bonds may be left out.", "The remaining notes are on the crystal's structure and ground state.", "r²SCAN puts Cu's and Ag's filled d levels too high, so such a compound's gap is typically 0.8 to 1.5 eV too narrow, and can close."], "caution": "Some of these results are doubtful; see the notes after them.", "values": {"host_band_gap_eV": 3.06, "stable_charges": [0, -1], "transition_levels": [{"charges": "0/-1", "above_valence_band_eV": 0.06, "below_conduction_band_eV": 3.0, "kind": "shallow acceptor"}]}, "structure": {"origin_choice": 2, "cell": {"a": 5.856, "c": 10.813}, "sites": [["Ag", "8c", 0, 0, 0], ["Ba", "4b", 0, 0.25, 0.375], ["O", "8e", 0, 0.25, 0.1363]], "relaxed_in": "r²SCAN", "starting_structure": "a calculated one from the Materials Project"}, "ground_state": {"method": "r²SCAN", "program": "our DFT code", "energy_above_hull_meV_per_atom": 17, "magnetic_order": "none"}, "notes_on_the_results": {"notes": ["VASP then ran HSE06 on two of the defect's structures and on the perfect cell, with the atoms held. Those are the states that were stable in r²SCAN or might become so, and the hybrid hasn't tested any other charge. The valence-band top is the perfect cell's highest level, moved by r²SCAN's step from its k-point to the true top, and the gap of 3.1 eV is HSE06's by our DFT code.", "As the Fermi level rises through the gap, the defect's charge goes from 0 to −1. (0/−1) is shallow: no deeper state of its hole was found, and a hydrogen-like model with a calculated band mass of 1.1 free-electron masses binds it by roughly 0.056 eV. No positive state was found to be stable in the gap.", "Counting from the valence-band top, the study from r²SCAN's energies, in the same gap, has (0/−1) shallow, about 0.056 eV from the valence-band top by a hydrogen-like model.", "At a charge of −1, it has 6 O at 2.64 to 3.16 Å, where Ba had 6 O at 2.58 to 2.93 Å.", "In HSE06 some of the charge is in a band at a charge of 0, so that state is left out.", "These further numbers aren't settled. A state at a charge of 0 isn't counted, since some of the charge is in a band. If it is counted, then by HSE06's own states, at 0 and −1, (0/−1) lies 0.21 eV above the valence-band top. The energy of so spread a hole depends on the cell. At its one k-point, the perfect crystal's highest filled level lies 0.05 eV below the valence-band top, and the hole gains up to 0.14 eV by exchange with itself.", "A shallow level's depth isn't the hybrid's own, since the model takes its mass and permittivity from the study in r²SCAN. HSE06 often makes so wide a gap too narrow, by a few tenths of an eV or, in the widest, by over 2 eV, so levels may lie further from one edge or both than is given, and one just inside the true gap may be missed."], "on_the_method": {"known_error": "Only two deep acceptors' levels were checked, which were 0.06 and 0.13 eV deeper than measured."}}, "run_times": {"this_property": ["Our DFT code, r²SCAN single point (10 atoms, 75 k-points): 5 s on 4 vCPUs (Intel Xeon Platinum 8488C).", "Our DFT code, HSE06 single point (10 atoms, 75 k-points): 20 s on 16 vCPUs (AMD EPYC).", "Our DFT code, r²SCAN single point with band energies (10 atoms, 5×5×5 k-mesh, bands at 4 k-points): 8 s on 4 vCPUs (AMD EPYC).", "Our DFT code, r²SCAN DFPT Γ-point phonons, permittivity and Born charges with their ground state (10 atoms, 75 k-points, further k-points of its own for the field's response): 18 s on 16 vCPUs (AMD EPYC).", "pydefect, finite-size charge corrections, 8 runs: 2 to 3 s each on 4 vCPUs, summing to 20 s.", "Its runs, timed or not, include those on the perfect crystal, and the semilocal search for the defect's structures."]}}